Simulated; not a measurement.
{"formula": "NdNi2As2", "space_group": "P4/nmm", "property": "phonon-limited electrical resistivity", "method": {"name": "Harmonic phonons and their coupling to the electrons by linear response in r²SCAN, without spin–orbit coupling, and then the Boltzmann equation, whose result our own script scales to the converged plasma energy", "program": "our DFT code", "known_error": "In our tests it gave 0.35 to 1.6 times the measured resistivities of 37 compounds, and typically 0.85 times, but no crystal in those tests has 4f moments."}, "notes": ["The mesh of phonons stands for a supercell 12 Å wide. The electrons' smearing of 0.4 eV, with which the phonons were calculated, can hide a weak charge-density wave. For the sums over the Fermi surface, the phonons and their coupling were interpolated onto a much denser mesh.", "The resistivity that is given without an axis is the inverse of the conductivity's mean over directions, the mean free path is a mean too, and the plasma energy a root mean square.", "The 4f moments of Nd, which would scatter the carriers too, are left out.", "In our tests on 20 superconductors, λ in r²SCAN was typically 1.5 times the value inferred from experiment.", "The remaining notes are on the crystal's structure and ground state.", "Nd is calculated as trivalent, with its 4f electrons held in the core, so their moment and levels are left out. Its PAW file is pslibrary's, regenerated with an added f projector that was set by agreement with VASP."], "caution": "The crystal's structure or ground state is in some doubt; see the notes after the results.", "structure": {"origin_choice": 2, "cell": {"a": 4.199, "c": 9.373}, "sites": [["Nd", "2c", 0.25, 0.25, 0.2475], ["Ni", "2a", 0.75, 0.25, 0], ["Ni", "2c", 0.25, 0.25, 0.617], ["As", "2b", 0.75, 0.25, 0.5], ["As", "2c", 0.25, 0.25, 0.8717]], "relaxed_in": "r²SCAN", "starting_structure": "a measured one from the Crystallography Open Database"}, "values": {"resistivity_300K_microohm_cm": 30, "resistivity_by_axis_300K_microohm_cm": {"a": 27, "c": 36}, "resistivity_rise_300K_percent_per_K": 0.35, "resistivity_77K_microohm_cm": 5.8, "resistivity_of_8nm_wire_along_best_of_three_axes_300K_microohm_cm": 53, "current_weighted_mean_free_path_300K_nm": 8.9, "drude_lifetime_300K_fs": 11, "electronic_thermal_conductivity_by_wiedemann_franz_300K_W_per_m_K": 25, "plasma_energy_eV": 3.9, "plasma_energy_by_axis_eV": {"a": 4.3, "c": 3.2}, "root_mean_square_fermi_speed_1e6_m_per_s": 0.55, "states_of_both_spins_at_fermi_level_per_eV_per_atom": 0.33, "electron_phonon_coupling_lambda": 0.5, "transport_electron_phonon_coupling": 0.49, "phonon_energy_below_which_half_of_the_transport_coupling_lies_meV": 9.5, "phonon_energy_below_which_half_of_the_resistivity_at_77K_lies_meV": 8.8}, "ground_state": {"method": "r²SCAN", "program": "our DFT code", "energy_above_hull_meV_per_atom": 0, "magnetic_order_without_4f_moments": "none"}, "notes_on_the_results": {"notes": ["In μΩ cm, the resistivity is 1207 times the transport coupling, λ_tr, over the square of the plasma energy in eV, times 0.98 for how fully 300 K excites the phonons, and times 0.81 for the rest: the current favours the states that scatter least, and the bands change within kT of the Fermi level. The rise with temperature and the value at 77 K are by Ziman's formula, which at 77 K lay 10 to 80% above the full Boltzmann equation in our tests.", "The wire is a square one along a, the best of three directions at right angles, whose walls scatter every electron diffusely. Wires in other directions may differ: in our two tests on cubic metals, they gave up to 7% more in NiAl, and about twice as much in ReO₃.", "The mean free path isn't scaled to the converged plasma energy, and its convergence with the mesh for the Fermi surface wasn't checked. With an eighth of the points on the mesh for the Fermi surface, the resistivity comes out 2% higher, and changes by up to 3% along single directions, and the wire's differs by under 1%. The full mesh's density of states is within 3% of the converged one. The phonons' own mesh wasn't refined. At q = (0, 0, 0.5), q = (0.5, 0, 0.5) and q = (0.5, 0.5, 0.5) in the reciprocal axes of the cell that is given, where a distortion would double the primitive cell, the phonons are merely interpolated, so an instability there could be missed.", "The remaining notes are on the crystal's structure and ground state.", "Learned potentials relaxed some other structures of this formula and put them higher, and DFT didn't calculate them, so one may still be lower."]}, "run_times": {"this_property": ["Our DFT code, r²SCAN single point, 2 runs (10 atoms): 7 s (64 k-points) and 38 s (576 k-points) on 4 vCPUs (Intel Xeon).", "Our DFT code, r²SCAN relaxation (10 atoms, 256 k-points, 4 steps): 8 s on 16 vCPUs (AMD EPYC).", "Our DFT code, r²SCAN DFPT electron–phonon coupling with its ground state, Boltzmann resistivity and Eliashberg equations (10 atoms, 216 k-points, 8-point q-mesh, 4,096-point fine k- and q-mesh): 34 min on 60 vCPUs (Intel Xeon).", "Together these used 34 vCPU-hours."]}}